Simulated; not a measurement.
{"formula": "AgPO3", "space_group": "P2_1/c", "property": "large polarons", "method": {"name": "r²SCAN, by Fröhlich's model and Feynman's solution of it, from the band masses, the Born charges and the vibrations at Γ", "program": "dft", "known_error": "In our tests on six simple semiconductors and halides, the electrons' coupling lay within 20% of the value that follows from measurements in five (listed by Devreese, arXiv:cond-mat/0004497) and was half of it in CuCl (whose measured phonon we took from memory), and holes, edges of d or f bands and compounds of Pb, Bi or Po weren't tested."}, "notes": ["Masses are in electron masses, at the polar phonons' energy from each band edge, and α is the Fröhlich coupling. The model leaves out short-range forces, which can trap a carrier whatever its α.", "Here k is in the reciprocal vectors of the cell that is given.", "The remaining notes are on the crystal's structure and ground state.", "A crystal with this formula and space group has been made, but this one began from another, predicted structure, and needn't have the same arrangement of atoms.", "r²SCAN puts Cu's and Ag's filled d levels too high, so such a compound's gap is typically 0.8 to 1.5 eV too narrow, and can close."], "caution": "Some of these results are doubtful; see the notes after them.", "structure": {"cell": {"a": 5.825, "b": 4.278, "c": 11.272, "beta": 109.72}, "sites": [["Ag", "4e", 0.1685, 0.139, 0.4222], ["P", "4e", 0.3563, 0.6277, 0.6709], ["O", "4e", 0.1174, 0.4928, 0.6679], ["O", "4e", 0.4335, 0.6309, 0.2868], ["O", "4e", 0.3842, 0.7256, 0.0565]], "relaxed_in": "r²SCAN", "starting_structure": "a calculated one from the Alexandria database"}, "values": {"electron_frohlich_coupling": null, "electron_polaron_binding_meV": null, "electron_polaron_mass_m_e": null, "hole_frohlich_coupling": null, "hole_polaron_binding_meV": null, "hole_polaron_mass_m_e": null, "mean_longitudinal_polar_phonon_meV": null}, "ground_state": {"method": "r²SCAN", "program": "dft", "energy_above_hull_meV_per_atom": 14, "magnetic_order": "none"}, "notes_on_the_results": {"notes": ["A polar vibration is so soft that the coupling depends on small errors in the forces. The lowest polar one lies at 35 cm⁻¹, and its kinetic energy is 86% Ag. Adding (2.5 meV)² to the square of each vibration's energy changes the coupling by more than our limit of 8%.", "ε∞ is 3.12 and ε₀ is 9.17, and 1/ε∞ − 1/ε₀, as a mean over directions, is 0.210. The longitudinal polar modes that screen most lie between 6 and 139 meV. One mean stands for them only roughly. Of all this, only ε∞ counts as a value.", "Electrons, at Γ: the conductivity mass is 0.56, and α uses ⟨√m⟩² = 0.56. Summed over the polar modes, α is 3.87, and with a mean phonon of 31 meV the length √(ħ/2mω) is 14.8 Å. The polaron is bound by 127 meV, and its mass is 1.4. None of these numbers for the electrons counts as a value, since they rest on that soft vibration.", "Holes, at the zone-boundary point k = (0.5, 0, 0): the conductivity mass is 3.2, and α uses ⟨√m⟩² = 4.7. Summed over the polar modes, α is 11.45, and with a mean phonon of 31 meV the length √(ħ/2mω) is 5.1 Å. The polaron is bound by 527 meV, and its mass is 4700. With the band's anisotropy, the coupling is taken to add to the polaron's mass as α = 17.16 would in a round band. By direction and band, the masses run from about 1.2 to 24 or more, so one mass stands for them only roughly. The polaron's binding and mass are unsure, since so strongly coupled a carrier may well trap itself and hop, which a large polaron's model doesn't describe. None of these numbers for the holes counts as a value, since they rest on that soft vibration.", "The remaining notes are on the crystal's structure and ground state.", "The crystal's relaxation moved far from the starting structure.", "The crystal lies 14 meV per atom above another structure of this formula, a measured one (COD 2229539) in space group P2_1/c too but with its atoms arranged differently."]}, "run_times": {"this_property": ["r²SCAN DFPT Γ-point phonons, permittivity and Born charges with their ground state (20 atoms, 60 k-points, further k-points of its own for the field's response): 87 s on 16 vCPUs (Intel Xeon).", "r²SCAN single point with band energies, 2 runs (20 atoms, 36 k-points, bands at 105 k-points): 13 to 20 s each on 16 vCPUs (Intel Xeon).", "Together these used 32 vCPU-minutes."]}}